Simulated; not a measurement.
{"film": "amorphous In–Zn oxide (In:Zn = 2:1)", "defect": "one F in place of an O", "series": "F atoms in place of O in amorphous In–Zn oxide (In:Zn = 2:1), from site to site", "method": "Plane-wave PAW DFT in our DFT code, at the one k-point (¼, ¼, ¼) and at the film's own fixed lattice. r²SCAN found the structures, with the middle of a smooth cutoff at 330 eV in the searches and then at 540 eV. HSE06, DD-PBE0 and HISS are single points at those structures, at 510 eV. DD-PBE0 has 1/ε∞ = 0.246 of exact exchange, by the film's calculated ε∞, and HISS is a double range-separated hybrid. An even number of electrons was relaxed without spin, and then tested for a lower magnetic state in r²SCAN, but not in the hybrids. \"HSE06, relaxed\" is no single point, but has each structure converged again in HSE06. At each charge DFT relaxed starting structures about the site. Where a first round of those gave a form of the wanted sort, with an even number of electrons, a learned potential proposed more. The lowest form of that sort was taken, which needn't be the lowest in the cell. Where hops were searched, it then settled, step by step, into any lower minimum that it reaches with its charge kept, either over less than 0.2 eV or, if that minimum is no hop away, by a way no higher than its lowest hop. The film wasn't annealed about it. At +1 it's the ion F⁻ at the chosen O's site, or within 2.5 Å of it. At −1, r²SCAN searched for a form that traps two further electrons on metals, of which one lies within 4.2 Å of that site or of the ion. Where there is none, or the level (+1/−1) lies over the conduction edge, it's a shallow donor as far as this search shows, and any such trap is at most metastable. Its starts had the ion at or beside its site, so that form and level are for an ion that has had no time to diffuse away. Parting into a neutral vacancy and a distant ion is often lower, and is estimated apart, where both were calculated. That adds the vacancy's formation energy to that of the added ion that is its cell's lowest in r²SCAN, with no interaction or barrier. Charge 0 wasn't searched, since all three traps of one electron that we tested gave it to the band in a larger cell. A formation energy has the Fermi level at the same method's conduction edge, counts F from ½F₂ and O from ½O₂ at rest, and has Kumagai and Oba's correction for a charge's images. A level (q/q′) is the Fermi level at which those charges' lowest forms tie. Unless they say otherwise, levels are counted from the same method's conduction edge in the perfect cell, with its atoms at rest, so a positive one is in the band. The valence edge is that cell's highest filled level, and a level under it means that the holes would rather be in the band. Two charges' forms may lie at different places, and what is calculated from both then includes the energy of that move. The edges are from a 2×2×2 mesh through Γ. Electrons that spread over more than a quarter of the atoms are the band's, and give no value. Atoms' charges and spins, lengths and harmonic wavenumbers are r²SCAN's, the last with all but the defect's own atoms held. A free energy adds the ideal gases, those atoms' modes and an O₂'s spin states, less the chosen O's three modes for each O of the film that those atoms include or replace, and no other change in the film's vibrations or edges. To see whether the glass itself had relaxed, each of r²SCAN's forms was undone and relaxed, which can miss a gain. A form one hop away wasn't, and may include one. It's the end of a hop that was recorded, and others may end lower. In, Ga and Zn count as bonded to O, F or N within 2.65, 2.35 and 2.5 Å, and to Cl within 0.35 more. Two anions are bonded within 2.1 Å, or 2.3 with Cl. A metal's count of O leaves out an added O₂. Its bond to O is broken or made if it passes that length by 0.15 Å on both sides. Coordinates are in Å from the middle of the defect's anions, or from the O that has most of a lone hole, as are a form's distances to the chosen site and to other forms. The film's change leaves out any atom that is added or taken out, with its bonds.", "film's_making": "The film is modelled by 8 cubic, periodic and stoichiometric cells of 168 atoms, with no surface and no hydrogen of their own. A learned potential cooled each from a melt, at 30 K/ps from 1,900 to 700 K, at no pressure. Most compositions were cooled more slowly, but those like this one then tend to crystallise. r²SCAN relaxed the cells to zero pressure, though a cube keeps a shear stress of about 1 GPa, and aged them: it put a vacancy (neutral, and +2) or a proton at each O, or a hydride beside each metal atom, relaxed, undid that and relaxed again, and kept any form that was over 0.04 eV lower with no O–O or metal–metal bond. A wider search can still find lower ones. A sputtered or ALD film isn't made so, and its structure may differ.", "known_errors": "At 30 sites of ten such defects in three compositions, r²SCAN's search was repeated with up to twice the starts and other random shakes. Of their 55 forms, 51 kept their energy within 0.05 eV. The other four differed by 0.3 to 0.5 eV (20 to 35% of r²SCAN's mean gap), two each way, so a search can miss a lower form. The two that fell were among the five traps beside F or Cl, so the level (+1/−1) may well be too high, there by 0.15 eV. In cells four times as large, relaxed again in r²SCAN at the lower cutoff and with no new search, 55 formation energies moved by 0.13 eV, and 39 levels by 0.12 (root mean squares; both about 9% of that gap). Those of charged added O, of two holes and of two trapped electrons moved by up to 0.5. At the same structures, 16 r²SCAN levels differed in VASP by 0.04 eV, and 47 formation energies by 0.08 (root mean squares; 3 and 6% of that gap). From each method's conduction edge, 27 two-electron levels of added O, and of N, F or Cl in an O's place, lay on average 0.60 eV higher in r²SCAN than in the RPA with G₀W₀'s edge, and 0.42 higher in HSE06 (20 and 14% of G₀W₀'s gap). DD-PBE0's and HISS's differed from the RPA's by 2 and 4% of it (root mean squares).", "lab_check": "No energy or level of this defect in an amorphous film was compared with a measurement, so those and their trends with composition are unchecked. In crystals, the enthalpies of making ZnF₂ and GaF₃ from their metals' oxides and F₂, with O₂ given off, were compared with measured ones, at 298 K and with r²SCAN's harmonic modes. HSE06's were 2.5% off (0.05 eV for each F; a root mean square), within our bar of 0.2 eV, r²SCAN's and DD-PBE0's 3%, and HISS's 6%. In crystalline In₂O₃ and ZnO, r²SCAN's search found no form that traps further electrons. That agrees with measured films of In₂O₃ and (Mg,Zn)O, in which F is a shallow donor, though most of their F gives no carrier. HSE06's gap of amorphous InGaZnO₄ is 21% under measured ones, and DD-PBE0's and HISS's are 8 to 9% over.", "cell": {"atoms": "In48 Zn24 O96", "side_Å": 13.0, "film's_density_g/cm³": 6.48}, "site": "cell 2, site 93 (In4), an O that was chosen at random, apart from its cell's others", "that_O_in_the_perfect_film": {"its_metals_(and_how_many_O_each_has)": "In at 2.13 Å (6 O), In at 2.17 Å (5 O), In at 2.18 Å (5 O), In at 2.24 Å (5 O)", "Bader_charge_e": -1.29, "electron's_potential_energy_over_the_mean_at_O_eV": 0.03, "atoms_within_3.5_Å_of_it_xyz": "O 0.00 0.00 0.00; In -1.60 -0.60 1.28; In 1.53 1.05 1.13; In -0.21 1.48 -1.59; In 0.29 -2.09 -0.74; O 0.24 2.61 0.15; O -0.49 -2.39 1.16; O -2.05 0.51 -1.97; O 2.31 -1.81 -0.78; O 1.44 0.68 -2.61; O -0.33 0.05 3.09; O 2.42 -0.79 1.91; O -0.63 -1.78 -2.64; O -2.80 1.14 1.34; O 3.11 1.40 -0.11; O -3.27 -1.16 -0.40"}, "cell's_gap_eV": {"r²SCAN": 0.71, "HSE06": 1.81, "HSE06, relaxed": 1.94}, "calculated_static_permittivity_in_the_correction": 14.2, "charges": [{"charge": "+1", "starting_structures": "26, of which 1 went to another place or bonding", "it_is": "a fluoride ion", "its_anions": [{"atom": "F", "its_metals_(and_how_many_O_each_has)": "In at 2.19 Å (5 O), In at 2.30 Å (4 O), In at 2.33 Å (5 O)", "Bader_charge_e": -0.8}], "from_the_chosen_site_Å": 0.15, "film's_change": {"furthest_move": "In by 0.85 Å", "move_over_0.5_Å": "1 In and 1 O", "bonds_broken": "1 In–O", "bonds_made": "2 In–O"}, "atoms_within_3.5_Å_xyz": "F 0.00 0.00 0.00; In -1.74 -0.59 1.19; In -0.28 1.49 -1.73; In 1.60 1.29 1.11; O 0.08 2.52 0.04; O -0.72 -2.37 1.11; O -2.08 0.47 -2.02; O 2.29 -0.73 1.76; O -0.45 0.04 2.96; In -0.10 -2.92 -0.76; O 1.35 0.63 -2.67; O 1.88 -2.42 -0.68; O -2.90 1.14 1.22; O -0.70 -1.98 -2.61; O 3.07 1.42 -0.29; In 0.71 -1.95 2.70", "its_own_atoms'_wavenumbers_cm⁻¹": [361, 250, 216], "formation_energy_eV": {"r²SCAN": -1.81, "HSE06": -1.61, "HSE06, relaxed": -1.49}, "of_which_the_images'_correction_in_r²SCAN_eV": 0.1, "to_add_for_a_free_energy_eV": {"against": "1 bar of F₂ and 0.2 bar of O₂"}}, {"charge": "−1", "starting_structures": "42, of which 32 shared their charge with a band, or had no bond to hold it", "it_is": "a fluoride ion, with two electrons trapped near it", "its_anions": [{"atom": "F", "its_metals_(and_how_many_O_each_has)": "In at 2.21 Å (4 O), In at 2.34 Å (5 O), In at 2.40 Å (4 O), In at 2.46 Å (5 O)", "Bader_charge_e": -0.82}], "trapped_electrons": {"of_the_highest_filled_level": "In with 4 O has 22% (and gains 0.70 e), In with 4 O has 10% (and gains 0.29 e)", "closest_of_those_metals": "In–In at 2.86 Å, against 3.25 in the perfect film"}, "from_the_chosen_site_Å": 1.49, "film's_change": {"furthest_move": "O by 3.79 Å", "move_over_0.5_Å": "11 O and 5 In", "bonds_broken": "9 In–O and 1 Zn–O", "bonds_made": "9 In–O and 2 Zn–O"}, "atoms_within_3.5_Å_xyz": "F 0.00 0.00 0.00; In 1.53 1.52 -0.46; In -0.07 -0.17 2.34; In -2.19 0.98 0.02; In 1.49 -1.96 -0.13; O -2.25 -1.24 0.05; O 1.14 1.58 1.68; O 2.32 -0.21 -1.39; O 0.22 -2.06 -1.81; O 0.98 -1.86 1.87; O -1.66 1.15 2.18; O -1.00 2.79 0.12; Zn 1.24 -0.61 -2.90; In -1.93 -2.16 -1.79", "its_own_atoms'_wavenumbers_cm⁻¹": [357, 280, 212], "trapped_electrons'_Kohn–Sham_level_from_the_conduction_edge_eV": {"r²SCAN": 0.23, "HSE06": -0.16, "HSE06, relaxed": -0.38}, "formation_energy_eV": {"r²SCAN": 1.47, "HSE06": 1.43, "HSE06, relaxed": 1.45}, "of_which_the_images'_correction_in_r²SCAN_eV": 0.07, "to_add_for_a_free_energy_eV": {"against": "1 bar of F₂ and 0.2 bar of O₂"}}], "between_the_charges'_forms_in_r²SCAN_Å": {"+1 and −1": 1.6}, "levels_from_the_conduction_edge_eV": {"(+1/−1)": {"r²SCAN": 1.64, "HSE06": 1.52, "HSE06, relaxed": 1.47}}, "stablest_of_these_charges_at_the_conduction_edge,_before_any_hop": {"r²SCAN": "+1", "HSE06": "+1", "HSE06, relaxed": "+1"}, "those_methods_agree_on_it": true, "energy_of_filling_it_from_½F₂,_with_electrons_at_the_conduction_edge_eV": {"from charge +2 to +1": {"r²SCAN": -3.41, "HSE06": -3.26, "HSE06, relaxed": -3.3}}, "notes": ["At charge −1, in r²SCAN and HSE06, the highest filled level lies over the conduction edge or within 0.3 eV of it, so in a larger cell the band may take its electrons.", "At charge −1, the film doesn't go back once the defect is undone, but in r²SCAN stays 1.52 eV over where it began.", "In r²SCAN, HSE06, DD-PBE0, HISS and relaxed HSE06 it's a shallow donor here, unless the ion can leave its site behind, and this form at −1 is at most metastable.", "HSE06's relaxation of the perfect film moved an atom by 0.8 Å, so its formation energies may include a change of the film's own."], "note_on_the_runs": "A run of rough relaxations has up to four, with the time of all and the steps of the longest.", "run_times": ["rough r²SCAN relaxations of a search, in our DFT code, 30 runs (168 atoms): 47 to 2,497 s each on 4 vCPUs (AMD EPYC, Intel Xeon).", "relaxations with a learned potential, and not DFT (168 atoms): 6 s on one shared H100.", "r²SCAN relaxation and single point, in our DFT code, 4 runs (168 atoms): 157 to 211 s each on 8 vCPUs (AMD EPYC).", "single points in HSE06, DD-PBE0, HISS, with the search for lower states, in our DFT code, 2 runs (168 atoms): 41 to 42 s each on one H100.", "HSE06 relaxation and single point, in our DFT code, 2 runs (168 atoms): 21 to 23 s each on one H100.", "r²SCAN force constants by finite differences, in our DFT code, 3 runs (168 atoms): 160 to 215 s each on 8 vCPUs (AMD EPYC).", "the molecule F₂ in each method, with its modes, in our DFT code (2 atoms): 208 s on 8 vCPUs (AMD EPYC 9755).", "the molecule O₂ in each method, in our DFT code (2 atoms): 246 s on 8 vCPUs (AMD EPYC).", "single points in HSE06, DD-PBE0, HISS, with the search for lower states, in our DFT code (168 atoms): 50 s on one H200.", "HSE06 relaxation and single point, in our DFT code (168 atoms): 26 s on one H200.", "single points in r²SCAN, HSE06, DD-PBE0, HISS, with the search for lower states, in our DFT code (168 atoms): 145 s on one H200.", "single points in HSE06, with the search for lower states, in our DFT code (168 atoms): 40 s on one H200."]}